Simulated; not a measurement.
{"formula": "Y12Ge5S28", "space_group": "P1", "property": "band gap", "method": {"name": "HSE06, without phonons or spin–orbit coupling, but for the values that name the coupling", "program": "dft", "known_error": "In our tests on 150 semiconductors to which it gave 1 to 4 eV, HSE06 missed the measured gap by 0.3 eV on average, and was up to about 1 eV too narrow in ionic ones."}, "notes": ["Whether the gap is direct is left open, since the calculated cell is nearly 2 copies of a smaller one, whose bands it folds together."], "values": {"band_gap_eV": 1.95, "gap_type": null, "least_direct_gap_eV": null, "band_gap_with_spin_orbit_eV": 1.94}, "measured": ["Measured on Y6Ge2.5S14 (alloy, hexagonal, P63): band gap 1.71 eV."], "structure": {"cell": {"a": 9.775, "b": 11.385, "c": 11.401, "alpha": 62, "beta": 64.61, "gamma": 64.59}, "sites": [["Y", "1a", 0, 0, 0], ["Y", "1a", 0.0026, 0.4674, 0.5137], ["Y", "1a", 0.0721, 0.7038, 0.7107], ["Y", "1a", 0.0826, 0.1915, 0.2282], ["Y", "1a", 0.3536, 0.6536, 0.2114], ["Y", "1a", 0.3556, 0.173, 0.6713], ["Y", "1a", 0.4336, 0.8936, 0.3876], ["Y", "1a", 0.4448, 0.3501, 0.9145], ["Y", "1a", 0.5632, 0.2307, 0.2699], ["Y", "1a", 0.586, 0.7404, 0.7443], ["Y", "1a", 0.853, 0.6101, 0.1669], ["Y", "1a", 0.8668, 0.1335, 0.6317], ["Ge", "1a", 0.2201, 0.6429, 0.9899], ["Ge", "1a", 0.5504, 0.511, 0.4648], ["Ge", "1a", 0.5543, 0.0003, 0.9526], ["Ge", "1a", 0.8844, 0.4297, 0.8724], ["Ge", "1a", 0.8852, 0.9281, 0.3689], ["S", "1a", 0.0633, 0.162, 0.7281], ["S", "1a", 0.0681, 0.6525, 0.2273], ["S", "1a", 0.1159, 0.9552, 0.5238], ["S", "1a", 0.1206, 0.4372, 0.7224], ["S", "1a", 0.1205, 0.4542, 0.0281], ["S", "1a", 0.1226, 0.9347, 0.2183], ["S", "1a", 0.316, 0.1494, 0.9432], ["S", "1a", 0.3168, 0.6687, 0.46], ["S", "1a", 0.317, 0.8234, 0.9462], ["S", "1a", 0.3186, 0.3683, 0.4267], ["S", "1a", 0.3552, 0.635, 0.764], ["S", "1a", 0.3798, 0.1571, 0.2074], ["S", "1a", 0.4639, 0.4817, 0.0563], ["S", "1a", 0.4752, 0.9806, 0.5473], ["S", "1a", 0.5492, 0.3223, 0.6481], ["S", "1a", 0.5536, 0.8174, 0.1433], ["S", "1a", 0.637, 0.4696, 0.2678], ["S", "1a", 0.6479, 0.9665, 0.753], ["S", "1a", 0.6874, 0.6416, 0.4335], ["S", "1a", 0.7092, 0.1202, 0.9137], ["S", "1a", 0.7373, 0.4595, 0.751], ["S", "1a", 0.7443, 0.9628, 0.2402], ["S", "1a", 0.791, 0.6285, 0.9094], ["S", "1a", 0.792, 0.1248, 0.4096], ["S", "1a", 0.8785, 0.2483, 0.0647], ["S", "1a", 0.8921, 0.7352, 0.5506], ["S", "1a", 0.9534, 0.34, 0.3972], ["S", "1a", 0.9863, 0.8033, 0.9277]], "relaxed_in": "r²SCAN", "starting_structure": "a calculated one from the Alexandria database"}, "ground_state": {"method": "r²SCAN", "program": "dft", "energy_above_hull_meV_per_atom": 14, "band_gap_eV": 1.37, "magnetic_order": "none"}, "notes_on_the_results": {"notes": ["The gap with spin–orbit coupling is HSE06's, less the 0.01 eV that the coupling takes from the gap in r²SCAN on this structure."]}, "run_times": {"this_property": ["HSE06 single point with band energies (45 atoms, 8 k-points, bands at 5 k-points): 99 s on 32 vCPUs (AMD EPYC).", "r²SCAN+SOC single point with band energies (45 atoms, 12 k-points, with a search for the band edges over many further k-points): 8.7 min on 16 vCPUs (AMD EPYC).", "Together these used 3.2 vCPU-hours.", "Of these, the runs added for a study of the band edges with spin–orbit coupling (methods run: r²SCAN+SOC) used 2.3 vCPU-hours.", "A calculation may also rest on runs that weren't added for it."]}}